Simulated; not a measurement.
{"formula": "SrTiIrO6", "space_group": "P312", "property": "Bader charges", "method": {"name": "r²SCAN, with Bader's analysis of the density", "program": "our DFT code", "known_error": "In our tests on over 100 crystals, our DFT code's and VASP's mean charges of an element differed by 0.01 e in the median, and by about 0.3 e at most, in perchlorates, where our DFT code's match a calculation with all the electrons."}, "notes": ["A Bader charge is not an oxidation state: in a salt it's usually smaller, and in an alloy it also counts how the atoms share the space.", "Our own script averages the atoms' charges, and gives any maximum of the density on a bond between two like atoms of a non-metal or metalloid to those atoms.", "The values leave out spin–orbit coupling.", "The remaining notes are on the crystal's structure and ground state.", "With spin–orbit coupling a gap in r²SCAN is usually too narrow, so it needn't be nearer the real one than the gap without.", "The magnetic orders were compared without spin–orbit coupling, which is strong on Ir, and can change which is lowest.", "r²SCAN can choose the wrong magnetic order, or give one to a crystal that really has none."], "caution": "The crystal's structure or ground state is in some doubt; see the notes after the results.", "values": {"mean_charges_e": {"Sr": 1.71, "Ti": 2.34, "Ir": 2.3, "O": -1.06}, "mean_basin_volumes_Å3": {"Sr": 17.6, "Ti": 6.9, "Ir": 10.7, "O": 14.8}}, "structure": {"cell": {"a": 5.158, "c": 5.371}, "sites": [["Sr", "1a", 0, 0, 0], ["Ti", "1d", "1/3", "2/3", 0.5], ["Ir", "1f", "2/3", "1/3", 0.5], ["O", "6l", 0.3787, 0.0051, 0.6996]], "relaxed_in": "r²SCAN", "starting_structure": "a calculated one from the Alexandria database"}, "ground_state": {"method": "r²SCAN", "program": "our DFT code", "energy_above_hull_meV_per_atom": 39, "magnetic_order": "antiferromagnetic", "kind_of_order_is_decided_in_this_method": false}, "notes_on_the_results": {"notes": ["The remaining notes are on the crystal's structure and ground state.", "The magnetic order is undecided, since the states that were compared may fill their orbitals differently.", "Without a U, the gap in r²SCAN of a compound with moments on an open d shell can be several times too narrow."]}, "run_times": {"this_property": ["Our DFT code, r²SCAN single point with Bader charges (18 atoms, 175 k-points, spin-polarised): 28 s on 16 vCPUs (AMD EPYC)."]}}